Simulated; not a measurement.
{"formula": "Na2Ag2ThS4", "space_group": "C2/m", "property": "refractive index and optical absorption", "method": {"name": "r²SCAN by independent particles, moved to HSE06's gap, without excitons, local fields, phonons or spin–orbit coupling", "program": "dft", "known_error": "In our tests on 54 crystals with direct gaps over 1.2 eV, it missed the refractive index measured below the gap by 3% on average, while Abbe numbers were about a quarter too high, and absorption near the edge was often only half the measured."}, "notes": ["The onsets share the error of HSE06's gap. In our tests on 80 compounds of Cu or Ag, HSE06 missed the measured gap by 0.35 eV on average, and was usually too narrow.", "The remaining notes are on the crystal's structure and ground state.", "r²SCAN puts Cu's and Ag's filled d levels too high, so such a compound's gap is typically 0.6 to 1.1 eV too narrow, and can close."], "values": {"refractive_index_at_long_wavelengths": 2.33, "electronic_permittivity": 5.45, "refractive_index_at_589_nm": 2.48, "refractive_index_at_589_nm_by_polarisation": {"perpendicular to the ab plane": 2.37, "along b": 2.5, "along a": 2.57}, "birefringence_at_long_wavelengths": 0.152, "birefringence_at_589_nm": 0.198, "abbe_number": null, "onset_of_direct_absorption_at_1_per_μm_eV": 2.86, "onset_above_band_gap_eV": 0.29, "onset_of_direct_absorption_at_10_per_μm_eV": 3.7, "direct_absorption_at_589_nm_per_μm": 0, "efficiency_of_an_ideal_solar_cell_0.5_μm_thick_by_direct_absorption_percent": 7.6}, "structure": {"cell": {"a": 15.14, "b": 4.1, "c": 7.659, "beta": 118.69}, "sites": [["Na", "4i", 0.1536, 0, 0.549], ["Ag", "4i", 0.3239, 0, 0.0388], ["Th", "2a", 0, 0, 0], ["S", "4i", 0.2112, 0, 0.2123], ["S", "4i", 0.4879, 0, 0.7383]], "relaxed_in": "r²SCAN", "starting_structure": "a calculated one from the Alexandria database"}, "ground_state": {"method": "r²SCAN", "program": "dft", "energy_above_hull_meV_per_atom": 48, "magnetic_order": "none"}, "notes_on_the_results": {"notes": ["Every transition is moved up by 0.53 eV, which makes the least direct gap 2.57 eV, as in HSE06. That is also its band gap.", "The transition across r²SCAN's least direct gap, at Γ, is weak: its Kane energy 2|p|²/m is 0.99 eV, as a mean over polarisations. The first transition at that point whose mean Kane energy is 1 eV or more lies 0.48 eV higher.", "Some polarisation reaches 1 per μm at 2.60 eV, and at 3.17 eV all of them do, a spread of 0.57 eV. The first polarisation lies along b and the last at 43° from c, 90° apart.", "Up to 10 eV, the mean ε₂, smoothed by 0.1 eV, has peaks of 8.0 at 4.7 eV and 6.5 at 7.5 eV.", "The mean index rises by 0.1466 from 656 to 486 nm, for an Abbe number of 10.1, which doesn't count, since the crystal absorbs at or near those wavelengths.", "Sunlight (AM1.5G) offers 5.4 mA/cm² above the band gap of 2.57 eV, of which a film 500 nm thick on a mirror, with no reflection at its front, absorbs 3.6. With only the radiative loss of a perfect absorber with that gap, a film's efficiency would be 7.6%."]}, "run_times": {"this_property": ["HSE06 single point with band energies (9 atoms, 48 k-points, bands at 3 k-points): 15 s on 16 vCPUs (Intel Xeon).", "r²SCAN single point with independent-particle optics (9 atoms, 96 k-points, 48-point k-mesh for the optics, 98 bands, k·p interpolation between the k-points): 79 s on 4 vCPUs (Intel Xeon).", "r²SCAN single point with independent-particle optics (9 atoms, 96 k-points, 1 k-point for the optics, 28 empty bands): 27 s on 4 vCPUs (Intel Xeon).", "Together these used 11 vCPU-minutes."]}}